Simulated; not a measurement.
{"formula": "Se", "space_group": "P3_121", "property": "electronic permittivity and Born charges", "method": {"name": "HSE06 perturbation theory, with the ions held, on the structure from r²SCAN+rVV10", "program": "dft", "known_error": "In our tests of HSE06 on 19 crystals without moments, the electronic permittivity was typically 2% from the measured one, and at worst 35% too low."}, "notes": ["The indices and the reflectance, at normal incidence, hold well below the gap and above the vibrations, and the polarisability is by Clausius and Mossotti's relation. A single permittivity is a mean over directions, and the single index and the reflectance follow from the mean electronic permittivity. The principal indices are listed lowest first, and the birefringence is their spread.", "Tensors have x along a and y in the plane of a and b, and a Born tensor is that of the atom at its site's listed position, with a row for each direction of the field.", "The structure's stability wasn't tested in HSE06."], "caution": "Some of these results are doubtful; see the notes after them.", "structure": {"cell": {"a": 4.299, "c": 5.036}, "sites": [["Se", "3a", 0.2282, 0, "1/3"]], "relaxed_in": "r²SCAN+rVV10", "starting_structure": "a measured one from the Crystallography Open Database"}, "values": {"electronic_permittivity": 9.25, "refractive_index": 3.04, "principal_refractive_indices": [2.774, 2.774, 3.514], "birefringence": 0.74, "reflectance_below_the_gap": 0.255, "electronic_polarisability_Å3_per_formula_unit": 4.7, "electronic_permittivity_tensor": [[7.7, 0, 0], [0, 7.7, 0], [0, 0, 12.3]], "born_charges_e": [{"site": "Se", "mean": 0.0, "tensor": [[0.81, 0, 0], [0, -0.81, 0.45], [0, 0.77, 0]]}]}, "measured": ["Measured: electronic permittivity 7 (gray (trigonal), in the basal plane, high frequency).", "Measured: electronic permittivity 7.7 (trigonal, in the basal plane).", "Measured: electronic permittivity 10.6 (along c, crystalline, infrared).", "Measured: refractive index 2.79 (single crystal, at 1060 nm, in the basal plane, 293 K).", "Measured: refractive index 2.737 (trigonal, class 32, single crystal, at 1150 nm, in the basal plane).", "Measured: refractive index 3 (at 589 nm, in the basal plane, uniaxial form).", "Measured: size of the birefringence 1.04 (trigonal)."], "ground_state": {"method": "r²SCAN+rVV10", "program": "dft", "energy_above_hull_meV_per_atom": 0, "magnetic_order": "none"}, "notes_on_the_results": {"notes": ["Where the gap without exact exchange is narrow or closed, as it is here, HSE06's electronic permittivity can be far off.", "The remaining notes are on the crystal's structure and ground state.", "At its size, the gap in r²SCAN+rVV10 is typically 20 to 40% too narrow, by our tests, and can be under half the real one."]}, "run_times": {"this_property": ["HSE06 single point (3 atoms, 5×5×5 k-mesh): 9 s on 16 vCPUs (Intel Xeon).", "HSE06 DFPT permittivity and Born charges with their ground state (3 atoms, 5×5×5 k-mesh, 6×6×6 k-mesh for the field's response in a reduced basis, 3×3×3 k-mesh for the exact exchange in that response): 3.5 min on 16 vCPUs (Intel Xeon).", "Together these used 58 vCPU-minutes."]}}